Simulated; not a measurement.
{"reaction": "Al(iPr-amd)3 → Al(iPr-amd)2 + iPr-amd", "what": "Loss of iPr-amd from tris(N,N'-diisopropylacetamidinato)aluminium as a radical, in the gas", "ligands": {"iPr-amd": "N,N'-diisopropylacetamidinato"}, "about": "Each species is calculated as one uncharged molecule in vacuum, in its lowest form found, whatever its form in a real solid, liquid or vapour. Molecules are chosen to fill series, and some have never been made.", "series": ["Loss of iPr-amd from M(iPr-amd)3 as a radical, in the gas", "Loss of X from AlX3 as a radical, in the gas", "Loss of iPr-amd from Al(iPr-amd)Z2 as a radical, in the gas"], "method": {"program": "The DFT code, in Gaussian basis sets, with all electrons and scalar relativity (X2C).", "structures": "Shapes, conformers and spins were searched with the learned potential OrbMol-v2. The lowest few of each spin were then relaxed in PBE0-D3(BJ), which also gave the harmonic vibrations. That used x2c-TZVPPall on C and H, and the energies' basis on other atoms.", "energies": "Single points on those structures, each with a search for lower electronic states, in x2c-TZVPPall (quadruple zeta from K on) with added diffuse functions, and with no counterpoise correction. Open shells are unrestricted, and so is a singlet where that lowers it. Each species has the spin that is lowest in ωB97M-V, which is the main method. ωB97M(2) is a double hybrid.", "thermal_terms": "An ideal gas at 1 bar, of rigid rotors with PBE0-D3(BJ)'s unscaled harmonic vibrations. The entropy of modes under about 100 cm⁻¹ is damped by Grimme's formula. Only one conformer counts, so entropies and free energies of floppy molecules are rough. All the methods share these terms, and the spin–orbit shift.", "charges_and_bond_orders": "Intrinsic charges and spin populations come from the DFT code's own form of intrinsic atomic orbitals, and bond orders are Wiberg–Mayer indices in similar orbitals.", "spin_orbit_coupling": "Only degenerate radicals' first-order lowering is counted, from their PBE0 orbitals, or for a free atom from the DFT code's built-in PBE atom."}, "check_against_measurements": "This reaction counts as unchecked, as the check had too few cases like it. On 36 measured main-group bond enthalpies (nearly all to H, halogens or alkyls, and none of them to Ga or In), ωB97M-V is off by a mean of 10 kJ/mol (3.1%), and passes the marks that were set beforehand.", "check_of_the_search": "Of 139 random reactions that were searched again, with 2.5 times the effort and other random starts, 0 of 263 species and 2 of 32 saddles came out over 4 kJ/mol lower. The largest fall in a barrier was 41 kJ/mol (13%). The reaction enthalpies moved by a mean of 0.1 kJ/mol (0.04%). That leaves out 1 whose repeat hadn't ended.", "products_less_reactants": {"enthalpy_at_298_K_kJ_per_mol": {"ωB97M-V": 503.4, "PBE0-D3(BJ)": 454.3, "r²SCAN-D4": 442.0, "ωB97M(2)": 485.2}, "agreement": "The 4 values agree on its sign. They span 61 kJ/mol, or 12% of ωB97M-V's.", "its_parts_kJ_per_mol": {"ωB97M-V electronic energy": 517.7, "spin–orbit shift": 0.0, "PBE0-D3(BJ) zero-point energy": -17.6, "heating to 298 K": 3.3}, "PBE0-D3(BJ)_entropy_at_298_K_J_per_mol_K": 272, "ωB97M-V_Gibbs_energy_at_1_bar_kJ_per_mol": {"298 K": 422, "500 K": 368, "700 K": 315}, "D3(BJ)_dispersion's_part_of_PBE0's_value_kJ_per_mol": 79.8}, "the_broken_bond_in_PBE0-D3(BJ)": {"ligand": "iPr-amd", "binds": "by 2 of its 2 possible donor atoms", "distances_Å": {"Al–N": [2.018, 2.028]}, "sum_of_those_bonds'_orders": 0.88, "ligand's_intrinsic_charge_e": -0.34, "ligand's_Bader_charge_e": -0.84, "electronic_energy_to_part_the_unrelaxed_fragments_kJ_per_mol": 507, "their_relaxation_afterwards_kJ_per_mol": {"the rest": -2, "the ligand": -37}}, "ceilings_on_the_rate": {"method": "A rough ceiling, as no path was searched: the equilibrium constant, times the rate at which the two products would rejoin if every collision of hard spheres 5 Å across did so, and at most kT/h. A barrier to rejoining, a change of spin or the need to line up makes the real rate lower, perhaps by powers of ten. It's the forward rate alone, in the high-pressure limit, so a small molecule at a reactor's pressure can be far slower, and a surface far faster. The rates aren't checked against measurements, and an error of 10 kJ/mol changes one 8-fold at 300 °C. The methods share their entropies, whose error can be tenfold too, and isn't in the spread.", "200 °C": {"log10_of_the_rate_per_s": {"ωB97M-V": -31.8, "PBE0-D3(BJ)": -26.4, "r²SCAN-D4": -25.1, "ωB97M(2)": -29.8}, "spread_across_methods_in_powers_of_ten": 6.8, "in_ωB97M-V": {"set_by": "the products' parting", "ΔH_kJ_per_mol": 502, "log10_of_the_prefactor_of_exp(−ΔH/RT)_per_s": 23.6}}, "300 °C": {"log10_of_the_rate_per_s": {"ωB97M-V": -22.2, "PBE0-D3(BJ)": -17.7, "r²SCAN-D4": -16.6, "ωB97M(2)": -20.6}, "spread_across_methods_in_powers_of_ten": 5.6, "in_ωB97M-V": {"set_by": "the products' parting", "ΔH_kJ_per_mol": 501, "log10_of_the_prefactor_of_exp(−ΔH/RT)_per_s": 23.4}}, "400 °C": {"log10_of_the_rate_per_s": {"ωB97M-V": -15.5, "PBE0-D3(BJ)": -11.7, "r²SCAN-D4": -10.7, "ωB97M(2)": -14.1}, "spread_across_methods_in_powers_of_ten": 4.8, "in_ωB97M-V": {"set_by": "the products' parting", "ΔH_kJ_per_mol": 500, "log10_of_the_prefactor_of_exp(−ΔH/RT)_per_s": 23.3}}}, "species": [{"species": "Al(iPr-amd)3", "name": "tris(N,N'-diisopropylacetamidinato)aluminium", "formula": "C24H51AlN6", "spin": "singlet", "starts_relaxed": {"by the learned potential": 56, "by DFT, until clearly higher": 2}, "in_PBE0-D3(BJ)": {"bonds_to_the_centre": [{"ligand": "iPr-amd", "count": 2, "binds": "by 2 of its 2 possible donor atoms", "distances_Å": {"Al–N": [1.994, 2.032]}, "sum_of_those_bonds'_orders": 0.87, "ligand's_intrinsic_charge_e": -0.35}, {"ligand": "iPr-amd", "count": 1, "binds": "by 2 of its 2 possible donor atoms", "distances_Å": {"Al–N": [2.018, 2.028]}, "sum_of_those_bonds'_orders": 0.88, "ligand's_intrinsic_charge_e": -0.34}], "angles_degrees": {"N–Al–N": [66, 93, 96, 98, 100, 106, 157, 163, 164]}, "centre's_charge_e": {"intrinsic": 1.04, "Bader": 2.52}, "dipole_moment_D": 0.19, "highest_filled_level_eV": -5.24, "orbital_gap_eV": 5.01, "zero_point_energy_kJ_per_mol": 1937.5, "entropy_at_298_K_J_per_mol_K": 930, "strongest_harmonic_infrared_bands_[cm⁻¹,km/mol]": [[1558, 207], [1589, 545], [1607, 1015], [3057, 213], [3131, 304]], "atoms_Å": "Al 0.000 0.000 0.000; C -3.653 -2.238 0.443; C -3.221 -0.819 0.087; C -3.308 -0.603 -1.412; N -1.888 -0.506 0.553; C -1.649 -0.081 1.784; C -2.652 -0.076 2.897; N -0.413 0.359 1.917; C 0.164 0.780 3.170; C 0.650 2.220 3.074; C 1.301 -0.140 3.595; H -3.006 -2.968 -0.045; H -3.601 -2.415 1.519; H -4.680 -2.422 0.117; H -3.942 -0.129 0.550; H -4.317 -0.810 -1.772; H -3.047 0.424 -1.672; H -2.612 -1.263 -1.929; H -2.368 -0.808 3.656; H -3.649 -0.324 2.545; H -2.687 0.902 3.379; H -0.599 0.740 3.956; H -0.181 2.908 2.913; H 1.172 2.521 3.985; H 1.336 2.321 2.232; H 1.744 0.202 4.533; H 0.943 -1.159 3.737; H 2.077 -0.154 2.830; C 2.826 2.120 -0.945; C 3.210 0.877 -0.166; C 3.983 1.260 1.092; N 2.031 0.089 0.120; C 2.084 -1.223 0.289; C 3.346 -2.018 0.425; N 0.880 -1.763 0.310; C 0.626 -3.154 0.595; C -0.094 -3.813 -0.573; C -0.175 -3.321 1.880; H 2.143 2.737 -0.363; H 2.322 1.854 -1.875; H 3.712 2.712 -1.184; H 3.890 0.298 -0.807; H 3.374 1.895 1.738; H 4.892 1.810 0.835; H 4.270 0.380 1.670; H 4.226 -1.422 0.198; H 3.444 -2.390 1.447; H 3.332 -2.882 -0.241; H 1.578 -3.678 0.735; H -1.009 -3.265 -0.800; H -0.359 -4.846 -0.339; H 0.527 -3.814 -1.470; H -1.124 -2.792 1.799; H -0.380 -4.377 2.072; H 0.371 -2.917 2.732; C -0.241 4.126 -0.207; C -1.239 3.026 -0.545; C -2.283 2.887 0.554; N -0.585 1.764 -0.812; C -0.394 1.294 -2.033; C -0.571 2.080 -3.296; N 0.010 0.036 -2.017; C 0.471 -0.634 -3.214; C 1.816 -1.309 -2.993; C -0.555 -1.634 -3.732; H 0.461 4.281 -1.027; H -0.755 5.070 -0.012; H 0.331 3.860 0.683; H -1.784 3.347 -1.440; H -2.790 3.841 0.714; H -3.029 2.138 0.287; H -1.817 2.582 1.489; H -1.188 1.534 -4.010; H -1.019 3.053 -3.118; H 0.402 2.246 -3.764; H 0.621 0.110 -4.005; H 2.567 -0.587 -2.669; H 1.735 -2.079 -2.226; H 2.162 -1.778 -3.917; H -0.755 -2.398 -2.981; H -1.498 -1.139 -3.971; H -0.191 -2.130 -4.635"}}, {"species": "Al(iPr-amd)2", "name": "bis(N,N'-diisopropylacetamidinato)aluminium", "formula": "C16H34AlN4", "spin": "doublet", "⟨S²⟩_in_ωB97M-V": 0.752, "starts_relaxed": {"by the learned potential": 56, "by DFT, until clearly higher": 3}, "in_PBE0-D3(BJ)": {"bonds_to_the_centre": [{"ligand": "iPr-amd", "count": 2, "binds": "by 2 of its 2 possible donor atoms", "distances_Å": {"Al–N": [1.921, 2.011]}, "sum_of_those_bonds'_orders": 0.98, "ligand's_intrinsic_charge_e": -0.35}], "angles_degrees": {"N–Al–N": [67, 102, 103, 117, 161]}, "centre's_charge_e": {"intrinsic": 0.69, "Bader": 1.82}, "centre's_intrinsic_spin_population": 0.82, "dipole_moment_D": 2.43, "highest_filled_level_eV": -3.32, "orbital_gap_eV": 2.81, "zero_point_energy_kJ_per_mol": 1287.1, "entropy_at_298_K_J_per_mol_K": 735, "strongest_harmonic_infrared_bands_[cm⁻¹,km/mol]": [[1361, 165], [1456, 148], [1552, 179], [1568, 757], [3127, 191]], "atoms_Å": "Al 0.000 0.000 0.000; C -1.819 1.588 -3.267; C -0.834 0.455 -2.997; C -0.845 -0.596 -4.102; N -0.957 -0.082 -1.663; C -1.961 -0.780 -1.136; C -3.089 -1.397 -1.898; N -1.787 -0.907 0.170; C -2.480 -1.866 0.995; C -1.942 -3.277 0.786; C -2.347 -1.453 2.451; H -2.852 1.232 -3.296; H -1.606 2.064 -4.226; H -1.745 2.342 -2.482; H 0.163 0.904 -3.008; H -1.833 -1.034 -4.250; H -0.541 -0.147 -5.050; H -0.147 -1.401 -3.866; H -2.761 -2.332 -2.357; H -3.929 -1.619 -1.242; H -3.430 -0.740 -2.694; H -3.550 -1.865 0.743; H -2.055 -3.594 -0.252; H -0.878 -3.303 1.030; H -2.466 -3.996 1.420; H -2.831 -2.179 3.106; H -2.800 -0.477 2.625; H -1.290 -1.394 2.724; C 2.582 2.694 -2.100; C 2.672 1.600 -1.042; C 3.136 0.293 -1.662; N 1.405 1.381 -0.388; C 0.899 2.149 0.562; C 1.532 3.415 1.042; N -0.219 1.604 1.039; C -1.140 2.143 2.011; C -0.632 2.037 3.446; C -1.634 3.547 1.680; H 3.549 2.845 -2.585; H 1.854 2.417 -2.866; H 2.267 3.645 -1.668; H 3.430 1.904 -0.305; H 3.216 -0.487 -0.904; H 4.105 0.417 -2.149; H 2.416 -0.046 -2.411; H 1.330 3.586 2.096; H 2.610 3.386 0.889; H 1.140 4.266 0.482; H -2.012 1.487 1.940; H -0.311 1.017 3.656; H 0.215 2.701 3.631; H -1.421 2.304 4.152; H -0.860 4.303 1.821; H -1.976 3.596 0.645; H -2.471 3.812 2.329"}}, {"species": "iPr-amd", "name": "the neutral radical of the N,N'-diisopropylacetamidinato ligand", "formula": "C8H17N2", "smiles": "CC([N]C(C)C)=NC(C)C", "spin": "doublet", "⟨S²⟩_in_ωB97M-V": 0.785}], "run_times": ["search over shapes, conformers and spins, with the learned potential OrbMol-v2, 3 runs (27 to 82 atoms): 97 to 2,305 s each on 4 vCPUs (AMD EPYC).", "PBE0-D3(BJ) relaxations and vibrations, in the DFT code (82 atoms): 93 s on one H200.", "single points in four functionals, with PBE0's charges and bond orders, in the DFT code (82 atoms): 61 s on one H200.", "PBE0-D3(BJ) relaxations and vibrations, in the DFT code (55 atoms): 1,236 s on 32 vCPUs (AMD EPYC).", "single points in four functionals, with PBE0's charges and bond orders, in the DFT code (55 atoms): 279 s on 32 vCPUs (AMD EPYC).", "PBE0-D3(BJ) relaxations and vibrations, in the DFT code (27 atoms): 157 s on 8 vCPUs (AMD EPYC).", "single points in four functionals, with PBE0's charges and bond orders, in the DFT code (27 atoms): 99 s on 8 vCPUs (AMD EPYC).", "PBE0-D3(BJ) single points of the two unrelaxed fragments, in the DFT code (55 atoms): 18 s on 32 vCPUs (AMD EPYC)."]}